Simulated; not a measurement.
{"property": "core-level binding energies and their shifts (XPS)", "surface": "bare Si(100), with buckled dimers (p(2×2))", "species": "SiH2(NHtBu)2 (bis(tert-butylamino)silane), adsorbed whole. 1 of its N is bonded to 1 Si of the surface.", "structure_from": "r²SCAN+rVV10 in our DFT code relaxed it, after a search with a learned potential. It's the lowest structure found in which the adsorbate stays whole, but the search also met a lower product of a reaction. In that functional it lies at -1.87 eV from the clean slab and the free adsorbate.", "series": ["Core levels after adsorption of the disubstituted silanes, SiH2X2, on bare Si(100), with buckled dimers (p(2×2)), changing the group X", "Core levels after adsorption of SiH2(NHtBu)2 on the bare (100) faces of group IV, changing the crystal", "Core levels after adsorption of SiH2(NHtBu)2 on Si(100), changing how the surface is ended"], "slab": "The slab was cut from the bulk crystal, with 7 atomic layers and an H-capped back. The lowest 2 layers and their H are held. Its pattern was then repeated in a wider cell. Here its cell has 113 Si, 54 H, 8 C and 2 N in all, on 2.36 nm², which makes 0.42 of the added species per nm². The p(2×2) buckling stands in for the real face's closely related c(4×2).", "definition": "A binding energy is the energy that takes one electron out of that atom's core shell, with the other electrons relaxed and the nuclei held, as in the main line of an X-ray photoelectron spectrum (XPS). It counts from the clean face's vacuum level, with the substrate's own lines held where they are on the clean face, as spectra are aligned in practice. A measured spectrum counts from the sample's Fermi level, and so lies several eV lower, so it's the distances between the lines here, the substrate's included, that compare with one. A shift is this line less the other, so that a positive one is a higher binding energy. Its initial-state part is the change in the depth of the shell's Kohn–Sham level without a hole, and its final-state part is the rest, which is negative where the hole is better screened. Satellites, multiplets and vibrations are left out.", "method": "Plane-wave PAW DFT in VASP 6.6.1, in r²SCAN, HSE06 and PBEsol, all on that one structure, with a cutoff of 450 eV, real-space projectors, Gaussian smearing of 0.05 eV, a shifted 2×2 mesh, and the Coulomb kernel cut off across the vacuum. The PAW files are Si_GW, H, C and N_GW. Each energy is the difference of two self-consistent total energies, with and without the hole (ΔSCF). The hole is spherical and has no spin, and the rest of the core is frozen. The runs have no spin. The electron leaves the slab. Our own classical correction turns the thin slab, with a hole in every cell, into a thick solid with one hole. It treats the hole as a charge in a layered dielectric (after Komsa and Pasquarello, Phys. Rev. Lett. 110, 095505, 2013), whose permittivity is the slab's own answer to a field in r²SCAN. With a hole the bands' fillings are held, with few or no empty bands, so VASP's warnings of too few bands and of their order are expected. The energy is minimised until a step gains under 3 meV, or for at most 16 steps (twice, if those still gain over 30), in PBEsol from the ground state's orbitals, and then in each other functional from the last one's. That aims at the state which grows out of the ground state, though where the hole pulls an empty level down, electrons can drift into it. HSE06 took one point of that mesh, plus r²SCAN's change from there to the whole mesh. Charges are Bader's, from critic2, and count the hole's own. They're only a rough guide to a shift, since a hole makes its atom's basin swell, and the border between two atoms of one element moves easily. So a species' gain of Bader electrons overstates what the hole draws from the slab, most of all where its atom is bonded to the surface. A bond here is a distance within about 0.4 Å of the sum of two covalent radii.", "scale": "The calculation gives only differences, so each functional is made to match one measured line of each element, which no shift depends on: Si 2p3/2 at 107.1 eV in SiH4 gas (our estimate from the 107.3 eV that Ozaki et al., 2016 give for Si 2p, which we take for the doublet's centre); N 1s at 405.52 eV in NH3 gas (as given by Jana and Herbert, 2023); C 1s at 290.84 eV in CH4 gas (as given by Wang and Chong, 2025).", "known_errors": "Our lab check was on bare and ended faces of Si, Ge, diamond and SiC, small organic molecules on Si and Ge, and bare III–V faces. r²SCAN missed 31 measured shifts between two lines of one element in one sample by 0.12 eV on average, or 25% of their mean size (HSE06 by 0.12 eV and PBEsol by 0.14 eV), and by 0.6 at most, and had the right sign in 24 of the 25 of 0.2 eV or more. It missed 6 distances between lines of unlike elements by 0.17 eV on average, or 0.06% (HSE06 by 0.16 eV and PBEsol by 0.24 eV), and by 0.3 at most. In a change of those from one species or surface to another it missed by 0.23 eV, or 25% of the changes' mean size. That met our own marks. It had no case like this one, with such a species on this sort of substrate, so these values' errors may be larger. On the molecules by which we chose the PAW files, r²SCAN's shifts differed on average from those of all-electron PySCF, whose whole core relaxes, by 0.18 eV for Si (7%; 6 molecules; 0.11 eV in the final-state part alone), 0.04 eV for N (1%; 8 molecules; 0.02 eV in the final-state part alone) and 0.05 eV for C (1%; 10 molecules; 0.03 eV in the final-state part alone). In tests on a few insulators and semiconductors, a line moved by 0.03 eV on average and 0.16 at most with the holes twice as far apart, at the same coverage (21 holes, in PBEsol); by 0.03 eV on average and 0.10 at most with a thicker slab (9 holes, in PBEsol); by 0.01 eV on average and 0.08 at most with a finer k-mesh (15 holes, in PBEsol); by 0.03 eV on average and 0.13 at most with a cutoff of 600 eV and exact projectors (9 holes, in r²SCAN). No shift of a surface species from a free molecule was checked against measurements, and such a one also has the error of the face's vacuum level. The lines are for this coverage, and include the field of the species in the other cells. In three PBEsol tests outside metals, a quarter of the coverage moved a line by 0.14 to 0.37 eV, or 14 to 27% of the species' change to the vacuum level. A line also depends on its structure: bonds 0.02 Å shorter moved one molecule's Hf 4f by 0.22 eV.", "substrate": {"about": "Its own lines are of a hole on one atom near the clean slab's middle, which is only 4 Å under its outermost atoms, moved by their initial-state shifts to the mean of that element's atoms there.", "binding_energy_eV": {"Si 2p3/2": {"r²SCAN": 104.24, "HSE06": 104.29, "PBEsol": 104.34}}, "standard_deviation_of_those_atoms'_levels_in_r²SCAN_eV": {"Si": 0.17}, "electronic_permittivity_in_the_slab's_middle_in_r²SCAN": 12.9, "change_of_the_vacuum_level_from_the_clean_face's_in_r²SCAN_eV": -0.8}, "lines": [{"line": "Si 2p3/2", "atom": "Si1", "which_is": "Si in SiH2(NHtBu)2, bonded to 2 H and 2 N", "atoms_like_it_with_itself": 1, "bond_lengths_ang": {"H": [1.47, 1.48], "N": [1.69, 1.86]}, "height_over_the_clean_face's_outermost_heavy_atom_ang": 1.5, "binding_energy_eV": {"r²SCAN": 106.47, "HSE06": 106.51, "PBEsol": 106.3}, "shifts": [{"from": "the substrate's own line", "eV": {"r²SCAN": 2.23, "HSE06": 2.21, "PBEsol": 1.96}, "initial-state_part_in_r²SCAN_eV": 0.92, "final-state_part_in_r²SCAN_eV": 1.31}, {"from": "free SiH2(NHtBu)2's Si bonded to 2 H and 2 N", "eV": {"r²SCAN": 0.2, "HSE06": 0.2, "PBEsol": 0.09}, "initial-state_part_in_r²SCAN_eV": 2.03, "final-state_part_in_r²SCAN_eV": -1.83}], "in_r²SCAN": {"bader_charge_without_and_with_the_hole_e": [2.82, 2.26], "species'_gain_of_bader_electrons_with_the_hole": 0.3, "correction_for_the_hole's_images_already_included_eV": 1.46}}, {"line": "N 1s", "atom": "N2", "which_is": "N in SiH2(NHtBu)2, bonded to H, C and Si, and to Si of the surface", "atoms_like_it_with_itself": 1, "bond_lengths_ang": {"H": [1.03], "C": [1.55], "Si": [1.86], "surface Si": [1.96]}, "height_over_the_clean_face's_outermost_heavy_atom_ang": 1.5, "binding_energy_eV": {"r²SCAN": 404.69, "HSE06": 404.72, "PBEsol": 404.66}, "shifts": [{"from": "free SiH2(NHtBu)2's N bonded to H, C and Si", "eV": {"r²SCAN": 1.15, "HSE06": 1.17, "PBEsol": 1.01}, "initial-state_part_in_r²SCAN_eV": 3.36, "final-state_part_in_r²SCAN_eV": -2.21}], "in_r²SCAN": {"bader_charge_without_and_with_the_hole_e": [-1.66, -1.47], "species'_gain_of_bader_electrons_with_the_hole": 0.29, "correction_for_the_hole's_images_already_included_eV": 1.45}}, {"line": "C 1s", "atom": "C3", "which_is": "C in SiH2(NHtBu)2, bonded to N and 3 C", "atoms_like_it_with_itself": 1, "bond_lengths_ang": {"N": [1.48], "C": [1.52, 1.53, 1.53]}, "height_over_the_clean_face's_outermost_heavy_atom_ang": 2.9, "binding_energy_eV": {"r²SCAN": 291.38, "HSE06": 291.41, "PBEsol": 291.4}, "shifts": [{"from": "free SiH2(NHtBu)2's C bonded to N and 3 C", "eV": {"r²SCAN": -0.04, "HSE06": -0.08, "PBEsol": -0.13}, "initial-state_part_in_r²SCAN_eV": 1.31, "final-state_part_in_r²SCAN_eV": -1.35}], "in_r²SCAN": {"bader_charge_without_and_with_the_hole_e": [0.41, -0.69], "species'_gain_of_bader_electrons_with_the_hole": 0.17, "correction_for_the_hole's_images_already_included_eV": 1.65}}, {"line": "C 1s", "atom": "C4", "which_is": "C in SiH2(NHtBu)2, bonded to 3 C and N", "atoms_like_it_with_itself": 1, "bond_lengths_ang": {"C": [1.52, 1.52, 1.53], "N": [1.55]}, "height_over_the_clean_face's_outermost_heavy_atom_ang": 2.8, "binding_energy_eV": {"r²SCAN": 291.6, "HSE06": 291.66, "PBEsol": 291.6}, "shifts": [{"from": "free SiH2(NHtBu)2's C bonded to N and 3 C", "eV": {"r²SCAN": 0.22, "HSE06": 0.21, "PBEsol": 0.11}, "initial-state_part_in_r²SCAN_eV": 1.81, "final-state_part_in_r²SCAN_eV": -1.59}], "in_r²SCAN": {"bader_charge_without_and_with_the_hole_e": [0.28, -0.73], "species'_gain_of_bader_electrons_with_the_hole": 0.24, "correction_for_the_hole's_images_already_included_eV": 1.59}}, {"line": "N 1s", "atom": "N5", "which_is": "N in SiH2(NHtBu)2, bonded to H, C and Si", "atoms_like_it_with_itself": 1, "bond_lengths_ang": {"H": [1.02], "C": [1.48], "Si": [1.69]}, "height_over_the_clean_face's_outermost_heavy_atom_ang": 1.9, "binding_energy_eV": {"r²SCAN": 403.41, "HSE06": 403.41, "PBEsol": 403.42}, "shifts": [{"from": "free SiH2(NHtBu)2's N bonded to H, C and Si", "eV": {"r²SCAN": -0.16, "HSE06": -0.16, "PBEsol": -0.26}, "initial-state_part_in_r²SCAN_eV": 1.57, "final-state_part_in_r²SCAN_eV": -1.73}], "in_r²SCAN": {"bader_charge_without_and_with_the_hole_e": [-1.63, -1.42], "species'_gain_of_bader_electrons_with_the_hole": 0.23, "correction_for_the_hole's_images_already_included_eV": 1.52}}, {"line": "C 1s", "atom": "C6", "which_is": "C in SiH2(NHtBu)2, bonded to 3 H and C", "atoms_like_it_with_itself": 6, "bond_lengths_ang": {"H": [1.09, 1.09, 1.1], "C": [1.53]}, "height_over_the_clean_face's_outermost_heavy_atom_ang": 2.2, "binding_energy_eV": {"r²SCAN": 289.62, "HSE06": 289.62, "PBEsol": 289.56}, "shifts": [{"from": "free SiH2(NHtBu)2's C bonded to 3 H and C", "eV": {"r²SCAN": -0.54, "HSE06": -0.55, "PBEsol": -0.62}, "initial-state_part_in_r²SCAN_eV": 1.11, "final-state_part_in_r²SCAN_eV": -1.65}], "in_r²SCAN": {"bader_charge_without_and_with_the_hole_e": [0.04, -1.07], "species'_gain_of_bader_electrons_with_the_hole": 0.14, "range_of_the_like_atoms'_initial-state_shifts_from_this_one_eV": [-0.05, 0.38], "correction_for_the_hole's_images_already_included_eV": 1.56}}, {"line": "Si 2p3/2", "atom": "Si7", "which_is": "surface Si bonded to 3 Si, and to N of the species", "atoms_like_it_with_itself": 1, "bond_lengths_ang": {"Si": [2.39, 2.4, 2.42], "species N": [1.96]}, "height_over_the_clean_face's_outermost_heavy_atom_ang": -0.3, "binding_energy_eV": {"r²SCAN": 105.0, "HSE06": 105.06, "PBEsol": 105.05}, "shifts": [{"from": "the substrate's own line", "eV": {"r²SCAN": 0.75, "HSE06": 0.77, "PBEsol": 0.71}, "initial-state_part_in_r²SCAN_eV": 0.66, "final-state_part_in_r²SCAN_eV": 0.09}], "in_r²SCAN": {"bader_charge_without_and_with_the_hole_e": [0.37, -0.5], "correction_for_the_hole's_images_already_included_eV": 1.3}}], "agreement_of_the_functionals": {"shifts_whose_sign_they_agree_on": 6, "shifts_whose_sign_they_disagree_on": 0, "other_shifts_within_0.1_eV_of_zero_in_one_or_more": 2, "their_mean_span": "0.12 eV, or 18% of the shifts' mean size"}, "clean_face's_top_atoms'_binding_energies_in_r²SCAN_eV": ["Si bonded to 3 Si, 0.0 Å deep: 103.74", "Si bonded to 4 Si, 1.5 Å deep: 104.27", "Si bonded to 3 Si, 0.7 Å deep: 104.46"], "structure": {"about": "In Å, with z along the outward normal. The atoms with lines are numbered, and the rest of the species and the slab's nearest atoms follow.", "cell_ang": [[15.375, 0.0, 0.0], [0.0, 15.375, 0.0], [0.0, 0.0, 25.0]], "atoms": ["Si1 0.00 0.00 0.00", "N2 -0.58 -1.77 0.04", "C3 2.33 0.93 1.47", "C4 -0.40 -2.57 1.36", "N5 1.62 0.10 0.47", "C6 3.34 1.82 0.74", "Si7 -0.21 -2.56 -1.71", "H -0.28 0.23 -1.43", "H -0.92 0.74 0.88", "C -1.48 -3.63 1.43", "C 1.00 -3.17 1.40", "C -0.60 -1.61 2.54", "H -1.38 -4.18 2.37", "H -2.48 -3.18 1.40", "H -1.40 -4.35 0.61", "H 1.77 -2.40 1.31", "H 1.14 -3.68 2.36", "H 1.14 -3.91 0.61", "H -0.55 -2.19 3.46", "H -1.57 -1.12 2.49", "H 0.18 -0.85 2.58", "H -1.60 -1.67 -0.04", "C 1.36 1.80 2.25", "C 3.09 0.00 2.42", "H 4.01 1.22 0.12", "H 2.79 2.52 0.11", "H 3.94 2.40 1.44", "H 0.81 2.47 1.58", "H 0.64 1.21 2.83", "H 1.92 2.42 2.96", "H 3.77 -0.66 1.86", "H 2.40 -0.63 2.99", "H 3.69 0.58 3.13", "H 2.28 -0.46 -0.07", "Si -2.12 -1.80 -2.93", "Si 1.77 -1.78 -2.83", "Si -0.17 -4.97 -1.50", "Si 3.68 3.22 -2.19", "Si 3.68 -2.27 -1.47", "Si -0.15 2.94 -1.49", "Si -3.98 -2.25 -1.48", "Si -1.98 2.32 -2.90", "Si 1.65 2.33 -2.93", "Si -2.08 0.27 -4.14", "Si 1.73 0.26 -4.11", "Si 3.67 5.45 -1.44", "Si 1.74 -3.52 -4.41", "Si -2.10 -3.56 -4.46", "Si -1.99 -5.38 -2.94"]}, "run_times": ["the ground state of a slab in VASP, in PBEsol and then r²SCAN, with its answer to a field (177 atoms): 993 s on 32 vCPUs (Intel Xeon).", "the ground state of a slab in VASP, in PBEsol and then r²SCAN and then HSE06 (177 atoms): 2,786 s on 16 vCPUs (AMD EPYC).", "a core hole of a slab in VASP, in PBEsol and then r²SCAN, 7 runs (177 atoms): 474 to 807 s each on 32 vCPUs (AMD EPYC, Intel Xeon).", "a core hole of a slab in VASP, in PBEsol and then r²SCAN and then HSE06, 7 runs (177 atoms): 1,589 to 2,240 s each on 16 vCPUs (AMD EPYC, Intel Xeon)."]}